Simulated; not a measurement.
{"formula": "Mg4Ir7As6", "space_group": "Im-3m", "property": "plasma frequency and Fermi velocity", "method": {"name": "r²SCAN", "program": "The DFT code and BoltzTraP2 26.3.1", "known_error": "In our tests on 28 metals, its plasma frequencies missed the measured ones by 13% in the median and were mostly too high, most of all in the magnets Fe and FeSn, at 1.7 and 2.6 times the measured."}, "notes": ["BoltzTraP2 interpolated the bands from 220 irreducible k-points. The sums over the Fermi surface are at 300 K, without spin–orbit coupling. The plasma frequency is Drude's, unscreened. All electrons are taken to have one mean free path λ, which isn't calculated. Correlations that make electrons heavier are left out."], "values": {"plasma_frequency_eV": 2.63, "rms_fermi_velocity_1e5_m_per_s": 3.44, "resistivity_times_mean_free_path_1e-16_ohm_m2": 27.3}, "structure": {"cell": {"a": 8.116}, "sites": [["Mg", "8c", 0.25, 0.25, 0.25], ["Ir", "2a", 0, 0, 0], ["Ir", "12d", 0.25, 0, 0.5], ["As", "12e", 0.3145, 0, 0]], "relaxed_in": "r²SCAN", "starting_structure": "a measured one from the Crystallography Open Database"}, "ground_state": {"method": "r²SCAN", "program": "dft", "energy_above_hull_meV_per_atom": 6, "magnetic_order": "none"}, "run_times": {"this_property": ["r²SCAN single point with band energies (17 atoms, 6×6×6 k-mesh, bands at 20 k-points): 15 s on 4 vCPUs (AMD EPYC).", "r²SCAN single point with band energies, 6 runs (17 atoms, 6×6×6 k-mesh): from 8 s (bands at 47 k-points) to 28 s (bands at 320 k-points) on 16 vCPUs (AMD EPYC), summing to 1.8 min.", "BoltzTraP2, band interpolation and Boltzmann transport, 4 runs (17 atoms, 6 bands): from 3 s (20 irreducible k-points) to 4 s (220 irreducible k-points) on 4 vCPUs (Intel Xeon), summing to 13 s.", "Together these used 31 vCPU-minutes."]}}